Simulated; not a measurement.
{"formula": "Mg6InBi", "space_group": "P4/mmm", "property": "optical response and colour of a metal", "method": {"name": "r²SCAN", "program": "dft", "known_error": "In our tests on 21 metals, its reflectance near 633 nm missed the measured one by 4 percentage points in the median, but by 19 to 28 in copper, TiN and AuAl₂, and in an earlier test by 38 in VN."}, "notes": ["The spectrum is that of independent particles, without local fields or spin–orbit coupling. The free electrons' damping isn't calculated, but taken as 0.1 eV. The transitions between bands are smeared by 0.1 eV, and their lifetimes, which would smooth peaks and dips, are left out.", "A reflectance is a flat surface's at normal incidence, and the colour is that of its mirror reflection in daylight. They and ε are means over polarisations. The film is free-standing and has that mean ε, and the sunlight is AM1.5G. The sphere is far smaller than the wavelength, and a value for a range is a mean over photon energy.", "The lowest plasmon is taken as the first energy at which ε₁ rises through zero with an ε₂ under 2, or under 5 if that zero is sharp. The strongest peak of energy loss can lie far higher. Over 8 eV ε₁ often grazes zero, so the plasmon can be many eV wide, and another zero could have counted. Its energy hasn't been tested against measurement."], "structure": {"cell": {"a": 4.498, "c": 9.083}, "sites": [["Mg", "1a", 0, 0, 0], ["Mg", "1b", 0, 0, 0.5], ["Mg", "4i", 0, 0.5, 0.2369], ["In", "1c", 0.5, 0.5, 0], ["Bi", "1d", 0.5, 0.5, 0.5]], "relaxed_in": "r²SCAN", "starting_structure": "a calculated one from the Alexandria database"}, "values": {"unscreened_plasma_energy_of_free_electrons_eV": 6.7, "least_unscreened_plasma_energy_over_polarisations_eV": 6.43, "polarisation_of_plasmon_and_onset": "none, as they are those of the mean ε", "lowest_plasmon_eV": 11.8, "interband_onset_eV": null, "reflectance_percent": {"450 nm": 76, "550 nm": 76, "633 nm": 72, "650 nm": 71}, "permittivity_at_633_nm": {"ε1": -18, "ε2": 33}, "interband_ε2": {"0.5 eV": 56, "0.75 eV": 31, "1 eV": 34, "1.25 eV": 36, "1.5 eV": 34, "2 eV": 31, "3 eV": 9.5, "5 eV": 2.1}, "plasmonic_quality_−ε1/ε2_at_633_nm": 0.56, "colour_CIELAB": {"L*": 90, "a*": -2, "b*": -1, "C*": 2}, "sunlight_absorbed_by_an_opaque_piece_percent": 25, "daylight_through_a_10_nm_film_percent": 14, "width_of_hyperbolic_range_eV": 0.0, "absorption_of_a_small_sphere_in_water_um2_per_um3": {"400 to 700 nm": 9.3, "700 to 1350 nm": 3.4}, "mean_interband_ε2_from_800_to_2500_nm": 35}, "ground_state": {"method": "r²SCAN", "program": "dft", "energy_above_hull_meV_per_atom": 39, "magnetic_order": "none"}, "notes_on_the_results": {"notes": ["The free electrons' plasma energy is 6.70 eV (6.8 across c and 6.4 along c). With the transitions between bands, the lowest plasmon lies at 11.80 eV, where the mean ε₁ rises through zero and ε₂, with the free electrons' part, is 0.15.", "The mean ε₂ of the transitions between bands is already over 1 at 0.3 eV, the lowest energy that is looked at, so no onset is given. A clear window, in which it stays under 1 just above the plasmon, is looked for only where the plasmon lies under 5 eV.", "At 633 nm, depending on the polarisation, it reflects 70% across c and 76% along c, a contrast of 7 points by the unrounded values.", "The absorption of a small sphere of it in water has no strong, clear peak between 0.5 and 5 eV, but rises to 124 μm² per μm³ by 5 eV. The sphere's plasmon needs ε₁ near −3.5 and a small ε₂."]}, "run_times": {"this_property": ["r²SCAN single point with independent-particle optics (8 atoms, 384 k-points, 192-point k-mesh for the optics, 99 bands, k·p interpolation between the k-points): 69 s on 4 vCPUs (AMD EPYC)."]}}